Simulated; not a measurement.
{"formula": "ErSnGe", "space_group": "Cmcm", "property": "Bader charges", "method": {"name": "r²SCAN, with Bader's analysis of the density", "program": "our DFT code", "known_error": "In our tests on ten compounds of lanthanides with 4f in the core, our DFT code's charge on the lanthanide was 0.03 to 0.08 e higher than VASP's, and no other element's differed by more."}, "notes": ["A Bader charge is not an oxidation state: in a salt it's usually smaller, and in an alloy it also counts how the atoms share the space.", "Our own script averages the atoms' charges, and gives any maximum of the density on a bond between two like atoms of a non-metal or metalloid to those atoms.", "Electrons between the atoms, as in an electride, count as an atom's unless the density has a maximum there.", "The values leave out spin–orbit coupling.", "The remaining notes are on the crystal's structure and ground state.", "Er is calculated as trivalent, with its 4f electrons held in the core, so their moment and levels are left out. Its PAW file is pslibrary's, regenerated with an added f projector that was set by agreement with VASP.", "The ground state's values with spin–orbit coupling are our DFT code's without it, plus the changes that VASP finds in r²SCAN, since our DFT code can't add it with our PAW files that hold 4f electrons in the core."], "structure": {"cell": {"a": 4.226, "b": 16.315, "c": 4.017}, "sites": [["Er", "4c", 0, 0.095, 0.25], ["Sn", "4c", 0, 0.7443, 0.25], ["Ge", "4c", 0, 0.4481, 0.25]], "relaxed_in": "r²SCAN", "starting_structure": "a calculated one from the Materials Project"}, "values": {"mean_charges_e": {"Er": 1.52, "Sn": -0.5, "Ge": -1.02}, "mean_basin_volumes_Å3": {"Er": 16.9, "Sn": 27.2, "Ge": 25.1}}, "ground_state": {"method": "r²SCAN", "program": "our DFT code", "energy_above_hull_meV_per_atom": 0, "magnetic_order_without_4f_moments": "none"}, "run_times": {"this_property": ["Our DFT code, r²SCAN single point with Bader charges (6 atoms, 630 k-points): 26 s on 4 vCPUs (AMD EPYC)."]}}